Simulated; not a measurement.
{"series": "Ions by the loss of OH from Sn(OH)X3, in the gas", "what_changes": "the ligand X", "about": "These values are gathered from the members' own records, and the series may have further members that aren't given here. A pair of members is compared in the methods that have both. The methods disagree on it if two put it in opposite orders, each by more than any stated margin, and it's otherwise too close to tell if one is within that margin. Signs are counted likewise. A percentage is null where the mean size is within the margin. Agreement between methods doesn't show that they're right.", "quantities": [{"quantity": "the threshold at 0 K of dissociative attachment, with the electron on what is lost, in eV", "methods_and_checks": ["A threshold is the least energy that an electron has to bring for the parts at rest, with no barrier or resonance calculated, and a negative one means that the step gives out energy. Single points in PySCF, in a triple-zeta basis with diffuse functions (quadruple zeta for CCSD(T)), on ωB97X-D3(BJ) structures, with a shared spin–orbit shift and, unless the value is vertical, zero-point energy. A member may never have been made. Each ion has the lowest form that any start reached. Other isomers weren't searched for, and may lie lower. Thresholds of attachment aren't checked against measurements."], "members": [{"member": "e⁻ + SnH3(OH) → SnH3 + OH⁻ (X = H)", "ωB97M-V": 2.12, "PBE0-D3(BJ)": 2.12, "r²SCAN-D4": 2.08, "B2GP-PLYP-D3(BJ)": 2.1, "CCSD(T)": 2.11}, {"member": "e⁻ + SnMe3(OH) → SnMe3 + OH⁻ (X = Me)", "ωB97M-V": 2.38, "PBE0-D3(BJ)": 2.36, "r²SCAN-D4": 2.32, "B2GP-PLYP-D3(BJ)": 2.33, "CCSD(T)": 2.38}, {"member": "e⁻ + SnF3(OH) → SnF3 + OH⁻ (X = F)", "ωB97M-V": 1.9, "PBE0-D3(BJ)": 1.9, "r²SCAN-D4": 1.85, "B2GP-PLYP-D3(BJ)": 1.88, "CCSD(T)": 2.0}, {"member": "e⁻ + SnCl3(OH) → SnCl3 + OH⁻ (X = Cl)", "ωB97M-V": 1.89, "PBE0-D3(BJ)": 1.86, "r²SCAN-D4": 1.82, "B2GP-PLYP-D3(BJ)": 1.83, "CCSD(T)": 1.94}], "agreement": {"margin": 0.05, "all methods": {"on_each_member's_sign": {"agree": 4, "disagree": 0}, "on_each_pair's_order": {"agree": 5, "disagree": 0, "too_close_to_tell": 1}}, "PBE0-D3(BJ) against ωB97M-V": {"on_each_member's_sign": {"agree": 4, "disagree": 0}, "on_each_pair's_order": {"agree": 5, "disagree": 0, "too_close_to_tell": 1}, "mean_difference": -0.0125, "mean_absolute_difference_as_percent_of_the_mean_size": 0.6, "mean_absolute_difference_in_changes_between_members_as_percent_of_their_mean_size": 6.5}, "r²SCAN-D4 against ωB97M-V": {"on_each_member's_sign": {"agree": 4, "disagree": 0}, "on_each_pair's_order": {"agree": 5, "disagree": 0, "too_close_to_tell": 1}, "mean_difference": -0.055, "mean_absolute_difference_as_percent_of_the_mean_size": 2.7, "mean_absolute_difference_in_changes_between_members_as_percent_of_their_mean_size": 5.9}, "B2GP-PLYP-D3(BJ) against ωB97M-V": {"on_each_member's_sign": {"agree": 4, "disagree": 0}, "on_each_pair's_order": {"agree": 5, "disagree": 0, "too_close_to_tell": 1}, "mean_difference": -0.0375, "mean_absolute_difference_as_percent_of_the_mean_size": 1.8, "mean_absolute_difference_in_changes_between_members_as_percent_of_their_mean_size": 8.9}, "CCSD(T) against ωB97M-V": {"on_each_member's_sign": {"agree": 4, "disagree": 0}, "on_each_pair's_order": {"agree": 5, "disagree": 0, "too_close_to_tell": 1}, "mean_difference": 0.035, "mean_absolute_difference_as_percent_of_the_mean_size": 1.9, "mean_absolute_difference_in_changes_between_members_as_percent_of_their_mean_size": 22.5}}}, {"quantity": "the threshold at 0 K of dissociative ionisation, in eV", "methods_and_checks": ["A threshold is the least energy that an electron has to bring for the parts at rest, with no barrier or resonance calculated, and a negative one means that the step gives out energy. Single points in PySCF, in a triple-zeta basis with diffuse functions (quadruple zeta for CCSD(T)), on ωB97X-D3(BJ) structures, with a shared spin–orbit shift and, unless the value is vertical, zero-point energy. A member may never have been made. Each ion has the lowest form that any start reached. Other isomers weren't searched for, and may lie lower. The check that follows covers only the members that are marked as within it. On 16 measured thresholds of dissociative ionisation (of halomethanes, three hydrides and three carbonyls), ωB97M-V is off by a mean of 0.25 eV (2.1%), which passes the limit of 3% that was set beforehand, as do its trends."], "members": [{"member": "e⁻ + SnH3(OH) → SnH3⁺ + OH + 2 e⁻ (X = H)", "ωB97M-V": 11.38, "PBE0-D3(BJ)": 11.33, "r²SCAN-D4": 11.44, "B2GP-PLYP-D3(BJ)": 11.4, "CCSD(T)": 11.51}, {"member": "e⁻ + SnMe3(OH) → SnMe3⁺ + OH + 2 e⁻ (X = Me)", "ωB97M-V": 10.38, "PBE0-D3(BJ)": 10.23, "r²SCAN-D4": 10.34, "B2GP-PLYP-D3(BJ)": 10.36, "CCSD(T)": 10.52}, {"member": "e⁻ + SnF3(OH) → SnF3⁺ + OH + 2 e⁻ (X = F)", "ωB97M-V": 13.75, "PBE0-D3(BJ)": 13.64, "r²SCAN-D4": 13.67, "B2GP-PLYP-D3(BJ)": 13.78, "CCSD(T)": 13.87}, {"member": "e⁻ + SnCl3(OH) → SnCl3⁺ + OH + 2 e⁻ (X = Cl)", "ωB97M-V": 12.27, "PBE0-D3(BJ)": 12.13, "r²SCAN-D4": 12.21, "B2GP-PLYP-D3(BJ)": 12.25, "CCSD(T)": 12.36}], "agreement": {"margin": 0.05, "all methods": {"on_each_member's_sign": {"agree": 4, "disagree": 0}, "on_each_pair's_order": {"agree": 6, "disagree": 0}}, "PBE0-D3(BJ) against ωB97M-V": {"on_each_member's_sign": {"agree": 4, "disagree": 0}, "on_each_pair's_order": {"agree": 6, "disagree": 0}, "mean_difference": -0.112, "mean_absolute_difference_as_percent_of_the_mean_size": 0.9, "mean_absolute_difference_in_changes_between_members_as_percent_of_their_mean_size": 3.0}, "r²SCAN-D4 against ωB97M-V": {"on_each_member's_sign": {"agree": 4, "disagree": 0}, "on_each_pair's_order": {"agree": 6, "disagree": 0}, "mean_difference": -0.03, "mean_absolute_difference_as_percent_of_the_mean_size": 0.5, "mean_absolute_difference_in_changes_between_members_as_percent_of_their_mean_size": 4.0}, "B2GP-PLYP-D3(BJ) against ωB97M-V": {"on_each_member's_sign": {"agree": 4, "disagree": 0}, "on_each_pair's_order": {"agree": 6, "disagree": 0}, "mean_difference": 0.0025, "mean_absolute_difference_as_percent_of_the_mean_size": 0.2, "mean_absolute_difference_in_changes_between_members_as_percent_of_their_mean_size": 1.7}, "CCSD(T) against ωB97M-V": {"on_each_member's_sign": {"agree": 4, "disagree": 0}, "on_each_pair's_order": {"agree": 6, "disagree": 0}, "mean_difference": 0.12, "mean_absolute_difference_as_percent_of_the_mean_size": 1.0, "mean_absolute_difference_in_changes_between_members_as_percent_of_their_mean_size": 1.5}}}, {"quantity": "the threshold at 0 K of dissociative attachment, with the electron on what remains, in eV", "methods_and_checks": ["A threshold is the least energy that an electron has to bring for the parts at rest, with no barrier or resonance calculated, and a negative one means that the step gives out energy. Single points in PySCF, in a triple-zeta basis with diffuse functions (quadruple zeta for CCSD(T)), on ωB97X-D3(BJ) structures, with a shared spin–orbit shift and, unless the value is vertical, zero-point energy. A member may never have been made. Each ion has the lowest form that any start reached. Other isomers weren't searched for, and may lie lower. Thresholds of attachment aren't checked against measurements."], "members": [{"member": "e⁻ + SnH3(OH) → SnH3⁻ + OH (X = H)", "ωB97M-V": 1.96, "PBE0-D3(BJ)": 1.87, "r²SCAN-D4": 1.85, "B2GP-PLYP-D3(BJ)": 2.02, "CCSD(T)": 2.0}, {"member": "e⁻ + SnMe3(OH) → SnMe3⁻ + OH (X = Me)", "ωB97M-V": 2.52, "PBE0-D3(BJ)": 2.47, "r²SCAN-D4": 2.42, "B2GP-PLYP-D3(BJ)": 2.51, "CCSD(T)": 2.53}, {"member": "e⁻ + SnF3(OH) → SnF3⁻ + OH (X = F)", "ωB97M-V": -0.54, "PBE0-D3(BJ)": -0.55, "r²SCAN-D4": -0.51, "B2GP-PLYP-D3(BJ)": -0.57, "CCSD(T)": -0.41}, {"member": "e⁻ + SnCl3(OH) → SnCl3⁻ + OH (X = Cl)", "ωB97M-V": -0.49, "PBE0-D3(BJ)": -0.55, "r²SCAN-D4": -0.54, "B2GP-PLYP-D3(BJ)": -0.56, "CCSD(T)": -0.41}], "agreement": {"margin": 0.05, "all methods": {"on_each_member's_sign": {"agree": 4, "disagree": 0}, "on_each_pair's_order": {"agree": 5, "disagree": 0, "too_close_to_tell": 1}}, "PBE0-D3(BJ) against ωB97M-V": {"on_each_member's_sign": {"agree": 4, "disagree": 0}, "on_each_pair's_order": {"agree": 5, "disagree": 0, "too_close_to_tell": 1}, "mean_difference": -0.0525, "mean_absolute_difference_as_percent_of_the_mean_size": 3.8, "mean_absolute_difference_in_changes_between_members_as_percent_of_their_mean_size": 2.1}, "r²SCAN-D4 against ωB97M-V": {"on_each_member's_sign": {"agree": 4, "disagree": 0}, "on_each_pair's_order": {"agree": 5, "disagree": 0, "too_close_to_tell": 1}, "mean_difference": -0.0575, "mean_absolute_difference_as_percent_of_the_mean_size": 5.3, "mean_absolute_difference_in_changes_between_members_as_percent_of_their_mean_size": 4.0}, "B2GP-PLYP-D3(BJ) against ωB97M-V": {"on_each_member's_sign": {"agree": 4, "disagree": 0}, "on_each_pair's_order": {"agree": 5, "disagree": 0, "too_close_to_tell": 1}, "mean_difference": -0.0125, "mean_absolute_difference_as_percent_of_the_mean_size": 3.1, "mean_absolute_difference_in_changes_between_members_as_percent_of_their_mean_size": 3.5}, "CCSD(T) against ωB97M-V": {"on_each_member's_sign": {"agree": 4, "disagree": 0}, "on_each_pair's_order": {"agree": 5, "disagree": 0, "too_close_to_tell": 1}, "mean_difference": 0.065, "mean_absolute_difference_as_percent_of_the_mean_size": 4.7, "mean_absolute_difference_in_changes_between_members_as_percent_of_their_mean_size": 3.4}}}]}